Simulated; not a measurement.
{"material": "amorphous SiO₂/largely crystalline HfO₂ with an oxide layer of 50% Lu and 50% Nd", "family": "dipole layers between amorphous silica and largely crystalline hafnia", "design": {"dopant": "Lu", "codopant": "Nd", "share": 50}, "added_cations_1e14_per_cm2": {"Lu": 3.63, "Nd": 3.63}, "method": "Learned potentials made this structure. NEP89 quenched the two films, and PET-MAD relaxed them, and then, with every mass set to 25 u, melted the middle of the stack at 5000 K, held it at 3200 K for 4.5 ps, cooled it to 1400 K in 9 ps and then to 100 K, and relaxed it. r²SCAN in our DFT code at 500 eV (PAW, Γ point, dipole correction) then relaxed it for up to 12 steps, towards 0.12 eV/Å. Atoms tagged 0 stayed where the potentials put them, and those tagged 2 moved as one body. The undoped stacks' and crystalline oxides' values were calculated beforehand in our DFT code, with the same PAW files. A threshold shift is the vacuum step of a blank, which is the same stack with a layer of HfO₂, less this stack's. The learned potential is poor for open 4f shells, so it melted La in place of Nd, and only the DFT relaxation tells the two apart. There Nd is trivalent, with its 4f electrons held in the core, so their levels are left out of the gap.", "check_against_measurements": "This method missed its check: for six elements, differences between mean shifts were 0.32 V off, where 0.25 was allowed and predicting no change gives 0.44. That supports a large change's direction, and not its size. The other quantities are unchecked. No measured shift was compared for Lu. No measured shift was compared for Nd.", "limits": "There is no silicon channel, gate metal or fixed charge, and the layer was put at the interface by hand. The potentials have no explicit long-range electrostatics. PET-MAD's energies favour large dipoles more than r²SCAN's do, so it probably exaggerates differences between layers. The slab's free faces can set its gap. The melt's height is fixed by an assumed volume for each oxide, which the added thickness mostly repeats.", "note": "This is one small glass. Its step scatters from glass to glass by 0.6 to 1.2 V, depending on the layer, so only the mean of many is a prediction. A state's shares are as our DFT code divides it among the atoms, and another division would give other shares.", "caution": "Some of these results are doubtful; see the notes after them.", "zero_of_the_shifts": "The blank only adds HfO₂ to HfO₂, which should shift nothing, yet its vacuum step lies 0.26 ± 0.05 V from that of the stack with no layer, for an unknown cause. So the zero of these shifts is unsure by about that much, and those from the blank were mostly more negative than the measured ones.", "threshold_shift_of_all_cells_V": {"mean": -0.295, "standard_error": 0.064, "cells": 128, "mean_from_the_stack_with_no_layer": -0.03}, "r2SCAN": {"vacuum_step_hafnia_less_silica_eV": -0.843, "slab_gap_eV": 4.484, "highest_filled_state_shares": {"O": 0.94, "Si": 0.0, "Hf": 0.04, "Lu": 0.02, "Nd": 0.0}, "lowest_empty_state_shares": {"O": 0.64, "Si": 0.19, "Hf": 0.06, "Lu": 0.03, "Nd": 0.08}, "threshold_shift_V": -1.16, "largest_force_left_eV_per_angstrom": 0.091, "dopants": {"Lu": {"effective_coordination_number": 5.83, "oxygen_bond_angstrom": 2.231, "share_of_its_oxygens_on_Si": 0.58, "share_of_its_oxygens_on_Hf": 0.54}, "Nd": {"effective_coordination_number": 4.95, "oxygen_bond_angstrom": 2.381, "share_of_its_oxygens_on_Si": 0.58, "share_of_its_oxygens_on_Hf": 0.47}}, "Si_O_Si_bridges": 39, "oxygens_on_one_Si": 18, "O_O_bonds": 0}, "structure_from_the_learned_potentials": {"cell_angstrom": [10.5, 10.5, 30.0], "elements": "O O Si O Si Si Si O O O O Si O O O O O O O Si O Si O Si O Si Si O O Si O Si O O O O O Si O O Si O Si Si O O Si O O O O Si Si O O O Si O Si O O O O O O O O Si O Si Si O Hf O O Hf O Hf O O Hf O Hf O O O O O Hf Hf O O Hf O O O O Hf O O Hf O O O O O O O Hf Hf O O O O Hf O Hf O Hf Hf O O Hf Hf Hf O O Hf O O Hf O Hf O O O O Hf O Hf O O O O Lu O O Nd O Nd O Nd O O O O Lu O Lu O Lu Nd O O", "tags": "01110001101101101001010101101101101111000100010111111011000110001001110122111111122221211221121121211211112212212122222112221121222221112211212111111111111111111111", "positions_angstrom": [[1.367, 3.552, 9.294], [0.319, 5.477, 10.974], [6.817, 5.004, 9.916], [5.291, 7.231, 13.067], [2.68, 0.043, 7.499], [1.785, 3.06, 7.797], [7.221, 2.867, 6.182], [6.213, 1.087, 10.991], [0.897, 7.952, 11.755], [1.906, 1.447, 7.73], [4.132, 2.564, 11.939], [5.476, 1.708, 12.303], [5.672, 4.278, 8.886], [3.411, 3.716, 14.158], [7.123, 9.183, 11.678], [3.459, 10.0, 8.845], [6.399, 2.784, 13.104], [0.466, 3.497, 6.872], [2.461, 7.602, 8.824], [0.614, 1.138, 16.105], [6.526, 1.433, 5.781], [9.987, 8.18, 17.428], [8.234, 2.994, 7.535], [7.321, 10.46, 10.664], [9.153, 5.465, 6.805], [4.771, 6.685, 11.667], [7.84, 3.441, 12.634], [6.089, 9.77, 7.015], [8.786, 0.627, 10.619], [5.845, 1.151, 16.486], [8.081, 5.749, 9.123], [0.3, 9.393, 11.25], [10.146, 2.901, 10.832], [5.876, 3.805, 6.395], [0.647, 0.432, 14.608], [0.628, 0.506, 11.595], [3.843, 5.338, 11.925], [0.85, 3.958, 10.757], [10.291, 7.312, 8.118], [7.688, 7.738, 7.593], [4.943, 3.433, 7.706], [8.864, 2.1, 12.743], [8.811, 6.591, 7.926], [9.366, 3.856, 6.652], [3.839, 0.305, 6.351], [3.939, 7.937, 10.918], [5.399, 0.698, 6.747], [1.863, 3.632, 11.981], [8.905, 7.006, 12.038], [5.98, 6.151, 10.704], [3.354, 9.495, 14.789], [0.029, 6.574, 12.165], [8.245, 8.394, 12.556], [5.242, 8.067, 8.805], [7.781, 8.551, 14.095], [8.234, 4.437, 13.83], [3.756, 8.474, 9.376], [8.5, 3.417, 5.263], [6.584, 8.789, 8.182], [7.49, 4.031, 11.105], [0.362, 6.058, 13.636], [1.533, 9.385, 7.202], [3.312, 3.668, 7.496], [7.314, 9.8, 9.231], [4.368, 1.712, 16.083], [0.505, 9.265, 9.595], [5.182, 1.82, 7.938], [9.781, 1.517, 11.518], [6.135, 1.281, 18.121], [3.368, 3.931, 12.567], [1.046, 8.33, 8.381], [9.552, 9.41, 12.458], [8.366, 9.688, 23.203], [4.868, 0.624, 24.73], [7.612, 6.268, 16.708], [6.629, 8.109, 17.175], [1.322, 1.766, 20.808], [3.077, 2.794, 20.627], [1.345, 9.441, 21.034], [4.878, 9.478, 21.057], [10.103, 2.969, 20.509], [10.114, 5.556, 22.921], [1.362, 4.437, 23.207], [3.116, 0.3, 22.918], [3.114, 5.547, 22.912], [8.365, 4.086, 21.191], [10.116, 0.305, 22.91], [1.629, 5.064, 17.068], [1.374, 5.434, 19.117], [6.616, 7.023, 24.303], [1.364, 0.622, 24.731], [10.462, 9.032, 18.74], [6.617, 8.094, 20.53], [1.361, 3.064, 24.681], [10.311, 1.896, 18.679], [5.035, 1.711, 20.76], [4.861, 3.066, 24.685], [4.804, 5.439, 19.196], [3.114, 3.022, 22.725], [6.392, 6.799, 18.779], [6.661, 3.04, 20.656], [8.363, 5.876, 24.737], [3.039, 4.134, 19.072], [3.235, 1.538, 18.959], [1.403, 4.248, 20.985], [8.495, 6.977, 20.116], [10.114, 8.279, 22.724], [6.615, 8.277, 22.72], [8.261, 5.541, 18.562], [10.116, 7.026, 24.309], [4.865, 5.874, 24.726], [10.027, 4.563, 19.263], [10.116, 3.029, 22.723], [1.189, 6.973, 20.447], [3.116, 7.021, 24.3], [3.115, 8.273, 22.716], [10.117, 1.772, 24.305], [6.617, 0.304, 22.913], [6.616, 1.77, 24.308], [4.831, 0.25, 19.417], [10.057, 6.613, 17.837], [8.366, 0.622, 24.731], [1.365, 9.687, 23.202], [3.116, 1.77, 24.309], [10.04, 8.248, 20.65], [3.229, 9.412, 18.979], [8.365, 8.318, 24.676], [3.076, 8.045, 20.517], [4.864, 8.315, 24.674], [8.367, 3.064, 24.678], [4.865, 4.433, 23.206], [6.616, 5.552, 22.915], [8.366, 4.439, 23.208], [1.627, 0.262, 17.016], [8.142, 1.961, 19.825], [4.846, 6.955, 20.728], [1.367, 8.316, 24.675], [4.866, 9.687, 23.202], [8.337, 9.338, 21.088], [8.412, 2.036, 17.78], [1.367, 5.875, 24.732], [7.031, 2.169, 16.029], [6.61, 3.025, 22.727], [8.638, 3.901, 17.147], [3.104, 3.41, 16.989], [4.783, 4.707, 17.183], [9.5, 0.897, 16.403], [6.476, 4.493, 15.573], [1.198, 2.64, 15.896], [2.815, 8.492, 16.678], [3.136, 6.73, 18.837], [2.912, 1.145, 14.147], [4.825, 4.249, 20.972], [5.058, 7.722, 16.089], [0.376, 8.362, 16.073], [6.262, 9.257, 18.882], [9.457, 9.644, 14.994], [6.147, 10.095, 16.082], [5.349, 8.978, 14.224], [8.566, 8.805, 16.915], [1.351, 0.351, 19.202], [10.435, 4.899, 15.56], [5.054, 0.483, 13.256], [6.667, 4.294, 19.076]]}, "structure_after_r2SCAN": {"cell_angstrom": [10.5, 10.5, 30.0], "elements": "O O Si O Si Si Si O O O O Si O O O O O O O Si O Si O Si O Si Si O O Si O Si O O O O O Si O O Si O Si Si O O Si O O O O Si Si O O O Si O Si O O O O O O O O Si O Si Si O Hf O O Hf O Hf O O Hf O Hf O O O O O Hf Hf O O Hf O O O O Hf O O Hf O O O O O O O Hf Hf O O O O Hf O Hf O Hf Hf O O Hf Hf Hf O O Hf O O Hf O Hf O O O O Hf O Hf O O O O Lu O O Nd O Nd O Nd O O O O Lu O Lu O Lu Nd O O", "tags": "01110001101101101001010101101101101111000100010111111011000110001001110122111111122221211221121121211211112212212122222112221121222221112211212111111111111111111111", "positions_angstrom": [[1.367, 3.552, 9.294], [0.335, 5.61, 10.789], [6.812, 5.013, 9.876], [5.347, 7.167, 13.006], [2.68, 0.043, 7.499], [1.785, 3.06, 7.797], [7.221, 2.867, 6.182], [6.16, 1.252, 10.803], [0.889, 8.076, 11.753], [1.906, 1.447, 7.73], [4.052, 2.754, 11.715], [5.364, 1.864, 12.088], [5.672, 4.278, 8.886], [3.446, 3.898, 14.021], [7.012, 9.378, 11.652], [3.459, 10.0, 8.845], [6.293, 2.901, 12.932], [0.466, 3.497, 6.872], [2.461, 7.602, 8.824], [0.414, 1.492, 15.646], [6.526, 1.433, 5.781], [9.868, 8.422, 16.959], [8.234, 2.994, 7.535], [7.276, 10.611, 10.578], [9.153, 5.465, 6.805], [4.773, 6.711, 11.601], [7.79, 3.449, 12.514], [6.089, 9.77, 7.015], [8.739, 0.779, 10.469], [5.741, 1.36, 16.014], [8.081, 5.749, 9.123], [0.278, 9.482, 11.203], [10.076, 3.043, 10.874], [5.876, 3.805, 6.395], [0.45, 0.788, 14.151], [0.59, 0.599, 11.459], [3.733, 5.462, 11.767], [0.805, 4.059, 10.711], [10.291, 7.312, 8.118], [7.688, 7.738, 7.593], [4.943, 3.433, 7.706], [8.728, 2.056, 12.656], [8.811, 6.591, 7.926], [9.366, 3.856, 6.652], [3.839, 0.305, 6.351], [3.968, 8.024, 10.932], [5.399, 0.698, 6.747], [1.775, 3.751, 11.969], [8.872, 7.142, 11.744], [5.973, 6.168, 10.645], [3.166, 9.557, 14.348], [-0.015, 6.691, 11.982], [8.163, 8.456, 12.379], [5.242, 8.067, 8.805], [7.734, 8.529, 13.916], [8.231, 4.507, 13.62], [3.756, 8.474, 9.376], [8.5, 3.417, 5.263], [6.584, 8.789, 8.182], [7.488, 4.01, 10.984], [0.249, 6.138, 13.43], [1.533, 9.385, 7.202], [3.312, 3.668, 7.496], [7.314, 9.8, 9.231], [4.217, 1.831, 15.723], [0.505, 9.265, 9.595], [5.182, 1.82, 7.938], [9.733, 1.594, 11.44], [6.075, 1.464, 17.648], [3.305, 4.061, 12.432], [1.046, 8.33, 8.381], [9.454, 9.518, 12.277], [8.218, 10.012, 22.666], [4.72, 0.947, 24.193], [7.491, 6.491, 16.292], [6.523, 8.33, 16.735], [1.165, 2.074, 20.299], [2.938, 3.08, 20.094], [1.218, 9.753, 20.508], [4.704, 9.777, 20.537], [9.964, 3.237, 19.989], [9.965, 5.879, 22.384], [1.213, 4.76, 22.67], [2.968, 0.624, 22.381], [2.966, 5.871, 22.375], [8.202, 4.47, 20.612], [9.968, 0.629, 22.373], [1.564, 5.5, 16.544], [1.271, 5.715, 18.626], [6.468, 7.347, 23.766], [1.216, 0.946, 24.194], [10.424, 9.273, 18.232], [6.495, 8.367, 20.036], [1.213, 3.388, 24.144], [10.138, 2.127, 18.194], [4.923, 2.001, 20.236], [4.712, 3.389, 24.148], [4.659, 5.722, 18.681], [2.965, 3.345, 22.188], [6.306, 7.028, 18.356], [6.503, 3.332, 20.142], [8.215, 6.199, 24.2], [2.911, 4.385, 18.504], [3.092, 1.747, 18.539], [1.294, 4.557, 20.459], [8.394, 7.266, 19.648], [9.966, 8.602, 22.187], [6.466, 8.6, 22.183], [8.119, 5.766, 18.187], [9.967, 7.349, 23.772], [4.717, 6.198, 24.189], [9.941, 4.802, 18.716], [9.968, 3.353, 22.186], [1.056, 7.263, 19.939], [2.968, 7.344, 23.763], [2.967, 8.597, 22.179], [9.968, 2.096, 23.768], [6.468, 0.628, 22.376], [6.468, 2.094, 23.771], [4.688, 0.517, 18.911], [9.899, 6.851, 17.347], [8.218, 0.946, 24.194], [1.217, 10.011, 22.665], [2.967, 2.094, 23.772], [9.92, 8.55, 20.14], [3.099, 9.652, 18.408], [8.216, 8.641, 24.139], [2.936, 8.344, 20.004], [4.716, 8.639, 24.137], [8.219, 3.388, 24.141], [4.716, 4.756, 22.669], [6.468, 5.875, 22.378], [8.217, 4.763, 22.671], [1.516, 0.618, 16.457], [8.018, 2.249, 19.395], [4.689, 7.254, 20.21], [1.219, 8.639, 24.138], [4.718, 10.01, 22.665], [8.199, 9.643, 20.55], [8.218, 2.266, 17.344], [1.219, 6.198, 24.195], [6.866, 2.443, 15.582], [6.462, 3.349, 22.19], [8.433, 4.137, 16.73], [2.985, 3.877, 16.276], [4.655, 5.095, 16.659], [9.32, 1.191, 15.969], [6.42, 4.743, 15.23], [0.924, 3.022, 15.485], [2.62, 8.584, 16.297], [2.992, 7.013, 18.333], [2.779, 1.183, 13.948], [4.672, 4.552, 20.45], [4.864, 8.021, 15.779], [0.251, 8.654, 15.616], [6.108, 9.484, 18.391], [9.272, 9.951, 14.624], [6.126, 10.338, 15.544], [5.191, 9.12, 13.872], [8.444, 9.077, 16.547], [1.227, 0.643, 18.675], [10.167, 5.127, 15.329], [4.862, 0.621, 12.956], [6.474, 4.511, 18.516]]}, "notes_on_the_results": {"known_limit": "Where our DFT code holds a lanthanide's 4f shell in the core, it uses pslibrary's PAW files with an added f projector. That projector was set by agreement with VASP, so a repeat in VASP isn't wholly independent. "}, "run_times": ["melt and quench of 2 cells with the learned potential PET-MAD, 64 runs (164 atoms): 2,451 to 6,297 s each on 4 vCPUs (AMD EPYC, Intel Xeon).", "r²SCAN relaxation in our DFT code, 128 runs (164 atoms): 128 to 1,250 s each on 16 vCPUs (AMD EPYC, Intel Xeon).", "HSE06 single point in our DFT code, 4 runs (164 atoms): 422 to 1,020 s each on 16 vCPUs (AMD EPYC, Intel Xeon)."]}